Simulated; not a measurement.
{"material": "amorphous HfSiO₄", "defect": "N in place of O", "method": "These results are calculated by density functional theory, in the hybrid HSE06 unless a key names another functional. The film is modelled by 6 periodic cells, with no surface, which were chosen from 8 for a low energy, a wide gap and few dangling bonds. First the learned potential PET-MAD-S 1.6 quenched them from the melt at about 70 K/ps, with springs to keep hot anions from pairing. r²SCAN then aged each by keeping whichever of over 100 local disturbances lowered it, and r²SCAN+rVV10 relaxed it to zero stress. Plain r²SCAN then relaxed its atoms once more. Each site is a random O atom of a cell. The film only relaxes about the defect, and isn't melted or annealed with it, so an impurity that was there during growth may be bonded otherwise. Our plane-wave PAW DFT code relaxed each charge at fixed volume and spin, first in r²SCAN (500 eV) from distorted starts and from the neighbouring charges' structures, and then in HSE06 (450 eV) from the best of those, at Γ. Spin–orbit coupling and zero-point motion are left out. Charged cells have Kumagai and Oba's correction, and vertical levels that of Gake et al., both in our own code, with the film's dielectric constants from perturbation theory in r²SCAN, at Γ in one to three of its cells.", "known_error": "In our tests, mostly on vacancies, H and main-group guests in oxides and nitrides, a site's thermodynamic level in HSE06 moved by 0.05 eV in VASP at the same structures (root mean square), by 0.2 in a cell four times as large, and by 0.2 with 60% more starts, which moved a mean of six sites by 0.1. Most hardly moved, and a few by 1 eV or more. Those starts moved HSE06's vertical levels by 0.4 eV, and formation energies in both HSE06 and r²SCAN by 0.2, apart from two sites in Si₃N₄. Where we compared them, HSE06's gaps of such cells lay from about 1.5 eV under measured ones (SiO₂ and AlN) to about 1 over (Nb₂O₅), so whether a level near an edge is in a real film's gap isn't settled.", "check_against_measurements": "In HSE06, eleven vertical levels in amorphous oxides were 0.9 eV from measured absorption, photoemission and detrapping energies (root mean square), which misses our bar of 0.6, though an absorption also has the attraction that these leave out. The error in a change was 1.2 eV, against 2.1 for predicting none. HSE06's thermodynamic levels in two silicate glasses failed against redox potentials in melts: under 80% of pairs were in order, and changes were worse than predicting none. A melt compensates each charge and these cells don't, and the errors follow the defect's charge, by about 1 eV for each unit.", "definitions": "A level is the Fermi level at which two relaxed charges are equal in energy, whatever barrier lies between them. A vertical level keeps the atoms of its first charge, and has no attraction between electron and hole. Each method's edges are its own highest filled and lowest empty levels of the same cell with nothing added. They can be tail states, and they and the film's own traps can lie on the miscoordinated atoms that a fast quench leaves. U is the level at which a charge gains an electron less that at which it loses one. It is given only at sites where every carrier is on or beside the defect, so its mean needn't be the difference of the mean levels. A carrier counts as spread if under about half of it lies in a sphere of 15 atoms' volume. So small a cell can't hold a shallow, hydrogen-like state. A state with no unpaired electron is spin-restricted. Each method has its own state of each charge, which is the lowest that it found, except that one with a spread carrier has to be 0.7 eV lower to count, and one with a carrier trapped elsewhere 0.5 eV. Charges that weren't tried can be lower, as the film itself can trap further carriers. A bond is any contact within 0.45 Å of the covalent radii's sum that no third atom bridges at over 80°. Formation energies have the Fermi level at the method's own valence edge, and exchange atoms with N₂ molecules and O₂ molecules. They leave out what the glass itself gained, where undoing the defect shows a gain. An atom's spin or share is that in its Voronoi cell.", "charges_tried": ["+1", "0", "−1"], "site": "6 of 6", "place_angstrom": [8.84, 2.58, 2.45], "bonds_of_the_O_that_was_there_in_r2scan": "Hf at 2.06, Hf at 2.06, Hf at 2.08 Å", "the_host_cells_atoms_by_number_of_bonds_in_r2scan": {"Hf": {"5": 3, "6": 12, "7": 3}, "O": {"2": 36, "3": 36}, "Si": {"4": 18}}, "structure_before_relaxing_made_from_the_r2scan_host": {"lattice_angstrom": [[11.503, -0.005, 0.246], [-0.005, 11.708, -0.087], [0.246, -0.087, 11.244]], "positions_angstrom": {"Hf1": [4.73, 9.12, 5.4], "Hf2": [11.22, 11.03, 1.56], "Hf3": [3.26, 10.63, 8.06], "Hf4": [6.1, 2.56, 10.02], "Hf5": [11.15, 4.14, 5.41], "Hf6": [0.31, 0.24, 9.45], "Hf7": [7.0, 9.18, 3.42], "Hf8": [7.96, 3.81, 1.02], "Hf9": [5.01, 0.48, 4.88], "Hf10": [8.44, 10.36, 5.98], "Hf11": [10.75, 2.57, 1.66], "Hf12": [3.76, 6.9, 3.51], "Hf13": [0.2, 5.58, 2.58], "Hf14": [6.19, 4.19, 4.73], "Hf15": [1.15, 3.53, 7.86], "Hf16": [9.31, 4.44, 9.1], "Hf17": [8.78, 1.14, 3.91], "Hf18": [2.84, 3.65, 4.81], "O19": [5.08, 11.12, 8.54], "O20": [7.39, 2.62, 5.31], "O21": [8.07, 10.08, 10.47], "O22": [9.92, 3.2, 11.4], "O23": [4.56, 1.51, 2.3], "O24": [4.51, 2.45, 4.93], "O25": [8.38, 10.76, 4.04], "O26": [1.13, 10.72, 4.95], "O27": [1.14, 11.14, 7.56], "O28": [5.47, 7.88, 3.83], "O29": [8.85, 7.53, 6.06], "O30": [4.18, 7.17, 1.52], "O31": [2.45, 2.82, 10.64], "O32": [10.13, 10.99, 9.15], "O33": [10.37, 10.15, 6.42], "O34": [10.85, 6.95, 7.58], "O35": [1.98, 6.53, 2.33], "O36": [0.61, 4.25, 0.92], "O37": [5.68, 4.45, 6.58], "O38": [0.27, 2.0, 8.65], "O39": [9.81, 2.66, 5.28], "O40": [4.0, 8.75, 7.37], "O41": [4.64, 1.43, 10.72], "O42": [2.02, 6.72, 7.61], "O43": [6.63, 2.12, 0.71], "O44": [2.31, 2.56, 3.18], "O45": [0.53, 8.11, 9.31], "O46": [6.76, 9.24, 5.72], "O47": [8.51, 5.93, 8.13], "O48": [2.34, 0.88, 1.07], "O49": [6.34, 3.58, 2.67], "O50": [1.36, 5.11, 4.4], "O51": [9.48, 10.23, 1.32], "O52": [10.56, 0.79, 2.93], "O53": [6.78, 1.02, 3.3], "O54": [6.97, 9.44, 1.51], "O55": [10.72, 6.71, 1.57], "O56": [3.85, 10.98, 6.02], "O57": [3.78, 7.14, 5.62], "O58": [7.65, 5.52, 4.67], "O59": [10.01, 5.72, 10.44], "O60": [7.64, 3.94, 10.27], "O61": [2.98, 5.41, 11.24], "O62": [4.44, 6.16, 8.07], "O63": [8.8, 0.68, 6.1], "O64": [1.87, 8.01, 0.22], "O65": [6.29, 0.24, 6.39], "O66": [1.07, 8.8, 6.71], "O67": [2.98, 0.01, 3.55], "O68": [2.47, 0.39, 9.62], "O69": [3.12, 4.03, 7.05], "O70": [11.27, 0.98, 0.4], "O71": [0.74, 10.19, 10.8], "O72": [3.01, 9.03, 3.99], "O73": [6.84, 1.36, 8.74], "O74": [4.89, 3.74, 9.03], "O75": [7.73, 10.74, 7.99], "O76": [4.26, 5.01, 4.05], "O77": [1.16, 2.95, 5.82], "O78": [8.34, 5.67, 1.42], "O79": [8.46, 7.83, 3.58], "O80": [10.28, 5.95, 4.47], "O81": [1.17, 4.69, 9.47], "O82": [10.96, 4.36, 7.49], "O83": [5.42, 10.47, 3.91], "O84": [8.8, 7.98, 0.19], "O85": [8.98, 8.61, 8.41], "O86": [11.08, 3.72, 3.33], "O87": [8.7, 2.96, 7.78], "O88": [1.09, 10.15, 2.43], "O89": [2.82, 9.36, 9.46], "Si90": [2.98, 1.28, 2.51], "Si91": [8.6, 2.3, 6.36], "Si92": [3.53, 7.18, 7.22], "Si93": [1.56, 8.88, 10.3], "Si94": [0.46, 10.25, 6.33], "Si95": [6.07, 2.03, 2.23], "Si96": [6.41, 0.03, 7.99], "Si97": [2.75, 6.85, 0.89], "Si98": [9.26, 7.24, 7.6], "Si99": [3.07, 1.34, 10.81], "Si100": [0.71, 7.64, 7.78], "Si101": [1.84, 4.31, 10.87], "Si102": [9.43, 6.55, 0.59], "Si103": [4.55, 4.57, 7.71], "Si104": [8.79, 6.67, 4.64], "Si105": [8.82, 10.08, 9.07], "Si106": [8.27, 9.43, 0.6], "Si107": [2.06, 10.32, 3.7], "N108": [8.84, 2.58, 2.45]}}, "gap_in_hse06_ev": 5.85, "gap_in_r2scan_ev": 4.68, "levels": [{"charges": "+1/0", "above_valence_edge_in_hse06_ev": 2.37, "below_conduction_edge_in_hse06_ev": 3.48, "above_valence_edge_in_r2scan_ev": 1.38}, {"charges": "0/−1", "above_valence_edge_in_hse06_ev": 2.07, "below_conduction_edge_in_hse06_ev": 3.79, "above_valence_edge_in_r2scan_ev": 1.3}, {"charges": "+1/−1", "above_valence_edge_in_hse06_ev": 2.22, "below_conduction_edge_in_hse06_ev": 3.63, "above_valence_edge_in_r2scan_ev": 1.34}], "vertical_levels": [{"from_charge": "0", "to_charge": "+1", "above_valence_edge_in_hse06_ev": -0.09, "below_conduction_edge_in_hse06_ev": 5.94, "notes_on_hse06": ["Here it lies within the valence band."]}, {"from_charge": "0", "to_charge": "−1", "above_valence_edge_in_hse06_ev": 3.45, "below_conduction_edge_in_hse06_ev": 2.4}, {"from_charge": "−1", "to_charge": "0", "above_valence_edge_in_hse06_ev": 0.8, "below_conduction_edge_in_hse06_ev": 5.05}], "u_by_charge_in_hse06_ev": {"0": -0.3}, "states_in_hse06": [{"charge": "+1", "unpaired_electrons": 0, "carriers": "on or beside the defect", "lowest_of_the_charges_tried_at_fermi_levels": "below 2.22 eV", "formation_energy_in_hse06_ev": 3.04, "formation_energy_in_r2scan_ev": 3.94, "correction_included_in_hse06_ev": 0.16, "bonds_of_the_added_N": "O at 1.49, Hf at 2.12, Hf at 2.22, Hf at 2.29 Å", "new_bonds_between_anions": ["O86–N108 at 1.49 Å"], "other_minima": [{"uncorrected_energy_over_this_in_hse06_ev": 1.02, "unpaired_electrons": 2}], "unpaired_electrons_tried_in_either_method": [0, 2], "starts": {"HSE06": 2, "r²SCAN": 10}, "largest_force_ev_per_angstrom": 0.034, "relaxed_positions_of_atoms_that_moved_over_0.15_angstrom": {"Hf3": [3.37, 10.56, 8.26], "Hf5": [11.01, 4.14, 5.49], "Hf9": [4.84, 0.52, 5.15], "Hf11": [10.86, 2.5, 1.47], "Hf13": [0.04, 5.65, 2.55], "Hf16": [9.16, 4.5, 9.05], "Hf17": [8.94, 1.14, 3.93], "O19": [5.2, 11.01, 8.72], "O22": [9.85, 2.99, 11.36], "O23": [4.73, 1.38, 2.48], "O27": [1.25, 10.93, 7.66], "O31": [2.28, 2.68, 10.95], "O38": [0.45, 1.91, 8.58], "O41": [4.64, 1.59, 10.83], "O45": [0.6, 8.15, 9.17], "O48": [2.52, 0.69, 1.14], "O50": [1.1, 4.92, 4.21], "O53": [7.27, 1.04, 2.9], "O56": [3.82, 10.94, 6.2], "O61": [3.0, 5.28, 11.42], "O63": [8.65, 0.65, 6.07], "O64": [1.7, 7.81, 0.17], "O65": [6.09, 0.55, 6.66], "O66": [1.02, 8.69, 6.53], "O70": [11.35, 0.85, 0.37], "O73": [6.94, 1.29, 9.04], "O81": [1.29, 4.58, 9.53], "O83": [5.5, 10.66, 4.1], "O84": [8.72, 7.98, 0.06], "O86": [10.58, 3.68, 3.24], "O87": [8.51, 3.02, 7.74], "O89": [2.94, 9.27, 9.64], "Si90": [3.11, 1.21, 2.55], "Si91": [8.45, 2.27, 6.36], "Si96": [6.43, 0.08, 8.16], "N108": [9.3, 3.09, 2.78]}}, {"charge": "0", "unpaired_electrons": 1, "carriers": "on or beside the defect", "formation_energy_in_hse06_ev": 5.41, "formation_energy_in_r2scan_ev": 5.32, "bonds_of_the_added_N": "Hf at 2.10, Hf at 2.12, Hf at 2.13 Å", "atoms_with_most_spin": [{"atom": "N108", "spin": 0.83}], "unpaired_electrons_tried_in_either_method": [1], "starts": {"HSE06": 1, "r²SCAN": 12}, "largest_force_ev_per_angstrom": 0.019}, {"charge": "−1", "unpaired_electrons": 0, "lowest_of_the_charges_tried_at_fermi_levels": "above 2.22 eV", "formation_energy_in_hse06_ev": 7.48, "formation_energy_in_r2scan_ev": 6.62, "correction_included_in_hse06_ev": 0.15, "bonds_of_the_added_N": "Hf at 2.00, Hf at 2.01, Hf at 2.03 Å", "unpaired_electrons_tried_in_either_method": [0], "starts": {"HSE06": 1, "r²SCAN": 7}, "largest_force_ev_per_angstrom": 0.031, "relaxed_positions_of_atoms_that_moved_over_0.15_angstrom": {"Hf16": [9.31, 4.34, 9.28], "O22": [9.84, 3.25, 11.25], "O29": [8.82, 7.35, 6.14], "O47": [8.5, 5.86, 8.28]}}]}